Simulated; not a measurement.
{"formula": "CrCuAl2", "space_group": "P4/mmm", "property": "orbital make-up of the electronic states", "method": {"name": "r²SCAN, with Löwdin's projections of the states", "program": "our DFT code", "known_error": "In our tests on 61 crystals, our DFT code and VASP agreed within 0.05 eV on a centre and 1 point on a share nine times in ten, but another choice of orbitals often changes a share by 10 to 60% of itself, and typically moves a centre by 0.1 eV, or by 0.3 for an early metal's d and 0.7 for a metal's p."}, "notes": ["Our DFT code projects the states on free atoms' orbitals, made orthogonal by Löwdin's method, and our own script averages over energy, so counts and shares are approximate.", "A shell's centre is the mean energy of the middle 80% of its filled states, over all its element's atoms, and its marks are the means around their 10% and 90% points. Its count includes its share of the bonds, so a formally empty shell has one too.", "Energies are from the Fermi level, and states are counted down to −12 eV, or −17 for Cr 3d and Al 3p. A shell may have gaps between its marks, so its centre is a mean and needn't be a level. Weight in a distant band can pull a mark far out, and the centre too.", "Densities of states are of both spins, and are converged to about 5%, except beside narrow peaks and in dips. Those at the Fermi level are averaged over about 0.1 eV, so beside a steep edge they take in its tail.", "The rest of the states lies in shells that aren't named, such as most elements' outer s, or in no orbital, as between the atoms. Most metals' empty p shells aren't projected on, so their neighbours' counts and shares take in part of that weight.", "The remaining notes are on the crystal's structure and ground state.", "r²SCAN puts the magnetic metals Cr, Fe and Co too low in energy beside many of their compounds, so one that has been made can seem unstable, most of all where that element is among its competing phases.", "r²SCAN can give a metal moments that are too large, or that the real one lacks, and can choose the wrong order."], "caution": "The crystal's structure or ground state is in some doubt; see the notes after the results.", "values": {"filled_shells": {"Cr 3d": {"electrons_per_atom": 5.3, "centre_eV": -2.19, "lower_mark_eV": -4.6, "upper_mark_eV": -0.6}, "Cu 3d": {"electrons_per_atom": 9.7, "centre_eV": -3.94, "lower_mark_eV": -4.9, "upper_mark_eV": -2.7}, "Al 3p": {"electrons_per_atom": 2.4, "centre_eV": -4.12, "lower_mark_eV": -8.0, "upper_mark_eV": -1.1}}, "states_at_the_fermi_level_per_eV_per_atom": 0.46, "mean_states_per_eV_per_atom_in_ranges_from_the_fermi_level": {"−1.5 to 0 eV": 0.47, "−0.3 to 0 eV": 0.46, "0 to 0.3 eV": 0.42, "0 to 1.5 eV": 0.45}, "shares_at_the_fermi_level_percent": {"Cr 3d": 58, "Al 3p": 23, "Cu 3d": 7, "the rest": 12}, "states_at_the_fermi_level_per_eV_per_atom_of_its_element": {"Cr 3d": 1.06, "Cu 3d": 0.12, "Al 3p": 0.21}}, "structure": {"cell": {"a": 4.058, "c": 3.295}, "sites": [["Cr", "1a", 0, 0, 0], ["Cu", "1c", 0.5, 0.5, 0], ["Al", "2e", 0, 0.5, 0.5]], "relaxed_in": "r²SCAN", "starting_structure": "a calculated one from the Alexandria database"}, "ground_state": {"method": "r²SCAN", "program": "our DFT code", "energy_above_hull_meV_per_atom": 55, "magnetic_order": "antiferromagnetic"}, "notes_on_the_results": {"notes": ["Within 1.5 eV of the Fermi level the density of states, per eV and atom and averaged over about 0.1 eV, is highest (0.67) at the upper end of that range. Within 1.5 eV of the Fermi level it is lowest (0.30) at +0.50 eV.", "The remaining notes are on the crystal's structure and ground state.", "The crystal's relaxation moved far from the starting structure.", "The crystal's relaxation began in space group Cmmm with 4 atoms in the primitive cell, and ended within 0.03 Å of the higher symmetry of space group P4/mmm."]}, "run_times": {"this_property": ["Our DFT code, r²SCAN single point with density of states (8 atoms, 486 k-points, 2,560-point k-mesh for the density of states, spin-polarised): 8 s on 16 vCPUs (AMD EPYC)."]}}